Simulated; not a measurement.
{"formula": "Mo5As4", "space_group": "I4/m", "property": "surface energy and work function", "of": {"face": "(1 0 0)", "termination": "As, with Mo at 0.80 Å beneath it as cut"}, "method": {"name": "r²SCAN on a slab", "program": "dft", "known_error": "In our r²SCAN tests, work functions were 0.2 eV too low on average and up to 0.7 (37 faces of 16 crystals), and five elements' mean surface energies within 21% of measurement; compounds' are untested."}, "notes": ["The surface stress is rough: in our test on one face of a metal, it went from 0.8 to 1.9 N/m with the mesh and the thickness.", "The cut isn't flat, but goes round some atoms.", "The cut breaks 12.6 Mo–As (2.49 Å) and 12.6 Mo–Mo (3.14 Å) bonds per nm², for the two new faces together.", "The slab is bare and stoichiometric. A learned potential (PET-OMat) chose its cut and starting positions, from which r²SCAN relaxed it. A reconstruction may have been missed, and no other thickness was tried."], "caution": "The crystal's structure or ground state is in some doubt; see the notes after the results.", "structure": {"cell": {"a": 9.619, "c": 3.296}, "sites": [["Mo", "2a", 0, 0, 0], ["Mo", "8h", 0.2989, 0.38, 0], ["As", "8h", 0.0579, 0.2847, 0]], "relaxed_in": "r²SCAN", "starting_structure": "a calculated one from the Materials Project", "slab": {"atoms": 27, "thickness_A": 14.4, "surface_cell": {"a": 3.3, "b": 9.62, "gamma": 90.0}}}, "values": {"surface_energy_J_per_m2": 1.44, "work_function_eV": 4.67, "tensile_surface_stress_averaged_over_directions_N_per_m": 0.2, "outer_atoms_move_out_from_slab_middle_A": {"As": 0.31}}, "ground_state": {"method": "r²SCAN", "program": "dft", "energy_above_hull_meV_per_atom": 0, "magnetic_order": "none"}, "notes_on_the_results": {"notes": ["The remaining notes are on the crystal's structure and ground state.", "Learned potentials relaxed some other structures of this formula and put them higher, and DFT didn't calculate them, so one may still be lower."]}, "run_times": {"this_property": ["The learned potential PET-OMat, first guess at the structure, which DFT may not use (9 atoms): 8 s on 4 vCPUs (AMD EPYC).", "The learned potential PET-OMat, screening and relaxations of candidate slabs, 3 runs (at most 112 atoms): from 41 s (1 face) to 4.0 min (14 faces) on 16 vCPUs, summing to 5.4 min.", "r²SCAN relaxation in a fixed cell, 3 runs (cell with vacuum): from 38 s (18 atoms, 66 k-points, 7 steps) to 2.4 min (36 atoms, 33 k-points, 10 steps) on 16 vCPUs (AMD EPYC), summing to 4.1 min.", "r²SCAN single point, 6 runs: from 31 s (18 atoms, 136 k-points, cell with vacuum) to 68 s (36 atoms, 68 k-points, cell with vacuum) on 16 vCPUs (AMD EPYC), summing to 4.0 min.", "Together these used 3.6 vCPU-hours.", "These runs were for 3 cuts of its faces together."]}}